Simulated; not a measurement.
{"material": "CuZn(110) on CoSi₂(111) (fluorite structure)", "family": "metal films on silicides and a germanide", "design": {"metal": "CuZn(110)", "substrate": "CoSi2(111)"}, "interface": "CuZn(110) on CoSi₂(111) (fluorite structure)", "metal_structure": "caesium chloride", "model": "A clean film on a clean face, at 0 K. It is strained to a common cell with at least six of its atoms to a layer, and never to a smaller one or a multiple of that, even where the two lattices match, so it usually meets the face at many different sites. The work of adhesion is the work to part them, or twice the metal's surface energy if that is less. The contact angle follows from it by the Young–Dupré equation.", "method": "r²SCAN+rVV10 with PAW at 450 eV, in the DFT code. The learned potential PET-MAD searched for the face's reconstruction and the film's placing, and DFT relaxed the lowest that it found, with the ceramic's lower half held and the film's outer layers rigid. There is no dipole correction. Each material's crystal and surface energy, and an insulator's band edges, were calculated once beforehand, and aren't among this design's timed runs.", "check_against_measurements": {"summary": "No measurement of wetting was found for these crystals, so the values are unchecked. On insulating oxides and halides, the same method's changes were 0.73 J/m² off, against 0.84 for predicting none.", "properties": {}}, "warnings": ["The film is perfectly ordered, and none of its elements is let gather at a face. Its contact angle is only formal."], "work_of_adhesion_J_per_m2": 2.81, "work_to_part_J_per_m2": 2.81, "work_to_part_before_sides_relax_J_per_m2": 3.17, "work_to_part_by_PET_MAD_J_per_m2": 2.05, "contact_angle_degrees": 42, "metal_surface_energy_J_per_m2": 1.61, "ceramic_surface_energy_mean_of_both_faces_J_per_m2": 1.98, "first_layer_above_highest_ceramic_atom_angstrom": 1.87, "first_layer_to_nearest_ceramic_atom": {"Cu–Si": {"least_angstrom": 2.28, "mean_angstrom": 2.4}, "Cu–Co": {"least_angstrom": 2.61, "mean_angstrom": 2.8}, "Zn–Si": {"least_angstrom": 2.4, "mean_angstrom": 2.49}, "Zn–Co": {"least_angstrom": 2.57, "mean_angstrom": 2.82}}, "in_the_top_angstrom_of_a_cell_of_the_bare_face": "1 Si and 1 Co", "area_angstrom2": 97.6, "film_principal_strains": [0.0385, -0.0166], "angle_as_laid_between_film_shortest_in_plane_bond_and_face_shortest_repeat_degrees": 8.9, "k_mesh": [3, 3, 1], "crystals": ["CoSi₂ is indexed in Fm-3m, with a = 5.308 Å, as DFT relaxed it. It started from the Crystallography Open Database's entry 1008148, which PET-MAD relaxed first.", "CuZn is indexed in Pm-3m, with a = 2.906 Å, as DFT relaxed it. It started from the Crystallography Open Database's entry 9008814, which PET-MAD relaxed first."], "structure_relaxed_by_PET_MAD": {"cell_angstrom": [[7.506, 6.501, 0.0], [-7.506, 6.501, 0.0], [0.0, 0.0, 26.566]], "elements": ["Si", "Si", "Si", "Si", "Si", "Si", "Si", "Si", "Co", "Co", "Co", "Co", "Co", "Co", "Co", "Co", "Si", "Si", "Si", "Si", "Si", "Si", "Si", "Si", "Si", "Si", "Si", "Si", "Si", "Si", "Si", "Si", "Co", "Co", "Co", "Co", "Co", "Co", "Co", "Co", "Si", "Si", "Si", "Si", "Si", "Si", "Si", "Si", "Si", "Si", "Si", "Si", "Si", "Si", "Si", "Si", "Co", "Co", "Co", "Co", "Co", "Co", "Co", "Co", "Si", "Si", "Si", "Si", "Si", "Si", "Si", "Si", "Zn", "Zn", "Zn", "Zn", "Zn", "Zn", "Zn", "Zn", "Cu", "Cu", "Cu", "Cu", "Cu", "Cu", "Cu", "Cu", "Zn", "Zn", "Zn", "Zn", "Zn", "Zn", "Zn", "Zn", "Cu", "Cu", "Cu", "Cu", "Cu", "Cu", "Cu", "Cu", "Zn", "Zn", "Zn", "Zn", "Zn", "Zn", "Zn", "Zn", "Cu", "Cu", "Cu", "Cu", "Cu", "Cu", "Cu", "Cu", "Zn", "Zn", "Zn", "Zn", "Zn", "Zn", "Zn", "Zn", "Cu", "Cu", "Cu", "Cu", "Cu", "Cu", "Cu", "Cu"], "positions_angstrom": [[0.005, 8.673, 5.5], [-5.625, 5.423, 5.5], [1.881, 5.423, 5.5], [3.758, 8.673, 5.5], [-1.872, 5.423, 5.5], [-3.748, 8.673, 5.5], [5.635, 5.423, 5.5], [0.005, 2.173, 5.5], [-1.869, 7.591, 6.154], [0.007, 10.841, 6.154], [0.007, 4.341, 6.154], [1.884, 7.591, 6.154], [-3.746, 4.341, 6.154], [-5.623, 7.591, 6.154], [3.76, 4.341, 6.154], [5.637, 7.591, 6.154], [-3.745, 6.508, 6.939], [-1.869, 9.758, 6.939], [-1.869, 3.257, 6.939], [0.008, 6.508, 6.939], [1.884, 9.758, 6.939], [0.008, 0.007, 6.939], [1.884, 3.257, 6.939], [3.761, 6.508, 6.939], [-1.876, 7.584, 8.44], [0.0, 10.834, 8.44], [0.0, 4.334, 8.44], [1.877, 7.584, 8.44], [-3.753, 4.334, 8.44], [-5.63, 7.584, 8.44], [3.753, 4.334, 8.44], [5.63, 7.584, 8.44], [-3.753, 6.501, 9.237], [-1.877, 9.751, 9.237], [-1.877, 3.25, 9.237], [-0.0, 6.501, 9.237], [1.877, 9.751, 9.237], [0.0, 0.0, 9.237], [1.877, 3.25, 9.237], [3.753, 6.501, 9.237], [-0.0, 8.662, 10.026], [-5.626, 5.422, 9.975], [1.873, 5.419, 9.986], [3.759, 8.671, 10.0], [-1.878, 5.416, 9.969], [-3.752, 8.675, 10.007], [5.632, 5.414, 9.979], [0.005, 2.175, 10.033], [-3.76, 6.519, 11.488], [-1.864, 9.735, 11.519], [-1.856, 3.218, 11.538], [-0.02, 6.496, 11.499], [1.882, 9.742, 11.514], [0.004, 13.029, 11.445], [1.867, 3.233, 11.544], [3.756, 6.506, 11.485], [-0.006, 8.616, 12.441], [-5.662, 5.452, 12.285], [1.856, 5.43, 12.29], [3.747, 8.683, 12.374], [-1.89, 5.389, 12.253], [-3.73, 8.704, 12.353], [5.673, 5.416, 12.268], [0.016, 2.116, 12.522], [-1.937, 7.528, 12.937], [0.036, 10.776, 12.817], [0.003, 4.356, 12.895], [1.902, 7.558, 12.887], [-3.783, 4.388, 12.875], [-5.528, 7.554, 12.983], [3.754, 4.428, 12.889], [5.551, 7.531, 12.929], [-2.202, 18.815, 14.785], [4.41, 16.464, 14.989], [1.439, 15.567, 14.902], [0.561, 19.558, 14.837], [-0.4, 23.75, 15.191], [3.513, 20.699, 14.833], [-5.227, 18.294, 14.801], [-1.146, 14.882, 15.054], [-3.242, 16.539, 14.952], [-3.946, 20.699, 14.834], [0.042, 12.894, 13.949], [-0.334, 17.239, 15.161], [-1.22, 21.292, 15.016], [2.555, 18.164, 14.825], [1.298, 21.978, 14.77], [5.212, 18.86, 14.8], [-1.858, 16.892, 17.007], [-2.717, 20.892, 16.989], [-5.578, 20.154, 16.83], [1.155, 17.776, 16.993], [0.166, 21.759, 17.019], [3.89, 18.492, 16.933], [2.884, 22.524, 16.92], [6.766, 19.358, 16.838], [-3.726, 18.517, 16.828], [2.89, 16.018, 16.929], [0.135, 15.394, 17.066], [-0.823, 19.298, 16.909], [-1.8, 23.301, 17.05], [2.048, 20.139, 16.867], [1.147, 24.233, 17.023], [4.806, 20.906, 16.957], [-2.23, 18.934, 19.01], [4.338, 16.496, 19.01], [1.523, 15.683, 19.01], [0.585, 19.746, 19.01], [-0.354, 23.809, 19.01], [3.399, 20.559, 19.01], [-5.045, 18.121, 19.01], [-1.292, 14.871, 19.01], [-3.169, 16.496, 19.01], [-4.107, 20.559, 19.01], [0.584, 13.246, 19.01], [-0.354, 17.308, 19.01], [-1.292, 21.371, 19.01], [2.461, 18.121, 19.01], [1.523, 22.184, 19.01], [5.276, 18.934, 19.01], [-1.761, 16.902, 21.066], [-2.699, 20.965, 21.066], [-5.514, 20.152, 21.066], [1.054, 17.715, 21.066], [0.115, 21.778, 21.066], [3.869, 18.527, 21.066], [2.93, 22.59, 21.066], [6.683, 19.34, 21.066], [-3.638, 18.527, 21.066], [2.93, 16.09, 21.066], [0.115, 15.277, 21.066], [-0.823, 19.34, 21.066], [-1.761, 23.403, 21.066], [1.992, 20.152, 21.066], [1.054, 24.215, 21.066], [4.807, 20.965, 21.066]]}, "structure_relaxed_by_DFT": {"cell_angstrom": [[7.506, 6.501, 0.0], [-7.506, 6.501, 0.0], [0.0, 0.0, 26.566]], "elements": ["Si", "Si", "Si", "Si", "Si", "Si", "Si", "Si", "Co", "Co", "Co", "Co", "Co", "Co", "Co", "Co", "Si", "Si", "Si", "Si", "Si", "Si", "Si", "Si", "Si", "Si", "Si", "Si", "Si", "Si", "Si", "Si", "Co", "Co", "Co", "Co", "Co", "Co", "Co", "Co", "Si", "Si", "Si", "Si", "Si", "Si", "Si", "Si", "Si", "Si", "Si", "Si", "Si", "Si", "Si", "Si", "Co", "Co", "Co", "Co", "Co", "Co", "Co", "Co", "Si", "Si", "Si", "Si", "Si", "Si", "Si", "Si", "Zn", "Zn", "Zn", "Zn", "Zn", "Zn", "Zn", "Zn", "Cu", "Cu", "Cu", "Cu", "Cu", "Cu", "Cu", "Cu", "Zn", "Zn", "Zn", "Zn", "Zn", "Zn", "Zn", "Zn", "Cu", "Cu", "Cu", "Cu", "Cu", "Cu", "Cu", "Cu", "Zn", "Zn", "Zn", "Zn", "Zn", "Zn", "Zn", "Zn", "Cu", "Cu", "Cu", "Cu", "Cu", "Cu", "Cu", "Cu", "Zn", "Zn", "Zn", "Zn", "Zn", "Zn", "Zn", "Zn", "Cu", "Cu", "Cu", "Cu", "Cu", "Cu", "Cu", "Cu"], "positions_angstrom": [[0.005, 8.673, 5.5], [-5.625, 5.423, 5.5], [1.881, 5.423, 5.5], [3.758, 8.673, 5.5], [-1.872, 5.423, 5.5], [-3.748, 8.673, 5.5], [5.635, 5.423, 5.5], [0.005, 2.173, 5.5], [-1.869, 7.591, 6.154], [0.007, 10.841, 6.154], [0.007, 4.341, 6.154], [1.884, 7.591, 6.154], [-3.746, 4.341, 6.154], [-5.623, 7.591, 6.154], [3.76, 4.341, 6.154], [5.637, 7.591, 6.154], [-3.745, 6.508, 6.939], [-1.869, 9.758, 6.939], [-1.869, 3.257, 6.939], [0.008, 6.508, 6.939], [1.884, 9.758, 6.939], [0.008, 0.007, 6.939], [1.884, 3.257, 6.939], [3.761, 6.508, 6.939], [-1.876, 7.584, 8.44], [0.0, 10.834, 8.44], [0.0, 4.334, 8.44], [1.877, 7.584, 8.44], [-3.753, 4.334, 8.44], [-5.63, 7.584, 8.44], [3.753, 4.334, 8.44], [5.63, 7.584, 8.44], [-3.753, 6.501, 9.237], [-1.877, 9.751, 9.237], [-1.877, 3.25, 9.237], [0.0, 6.501, 9.237], [1.877, 9.751, 9.237], [0.0, 0.0, 9.237], [1.877, 3.25, 9.237], [3.753, 6.501, 9.237], [0.0, 8.664, 10.048], [-5.626, 5.42, 9.979], [1.872, 5.419, 9.996], [3.757, 8.672, 10.016], [-1.879, 5.416, 9.967], [-3.752, 8.676, 10.022], [5.631, 5.413, 9.974], [0.006, 2.176, 10.049], [-3.762, 6.529, 11.479], [-1.868, 9.736, 11.509], [-1.856, 3.223, 11.526], [-0.022, 6.518, 11.486], [1.882, 9.749, 11.511], [0.004, 13.048, 11.451], [1.866, 3.243, 11.539], [3.752, 6.511, 11.476], [-0.005, 8.627, 12.501], [-5.658, 5.459, 12.282], [1.846, 5.446, 12.305], [3.759, 8.686, 12.391], [-1.891, 5.407, 12.238], [-3.73, 8.715, 12.377], [5.672, 5.422, 12.247], [0.018, 2.126, 12.581], [-1.941, 7.534, 12.944], [0.029, 10.803, 12.787], [-0.008, 4.366, 12.876], [1.912, 7.577, 12.89], [-3.77, 4.388, 12.876], [-5.526, 7.556, 12.992], [3.755, 4.437, 12.896], [5.553, 7.521, 12.937], [-2.205, 18.768, 14.774], [4.396, 16.387, 14.973], [1.444, 15.541, 14.914], [0.563, 19.508, 14.751], [-0.37, 23.68, 15.146], [3.554, 20.634, 14.847], [-5.236, 18.261, 14.807], [-1.172, 14.867, 15.061], [-3.283, 16.494, 14.948], [-3.959, 20.63, 14.86], [0.055, 12.893, 14.002], [-0.321, 17.205, 15.133], [-1.192, 21.252, 15.019], [2.562, 18.126, 14.859], [1.382, 21.916, 14.878], [5.219, 18.776, 14.79], [-1.859, 16.906, 16.984], [-2.7, 20.917, 16.988], [-5.575, 20.15, 16.843], [1.149, 17.765, 16.987], [0.126, 21.775, 17.045], [3.871, 18.53, 16.927], [2.881, 22.53, 16.934], [6.74, 19.335, 16.82], [-3.719, 18.532, 16.815], [2.893, 16.024, 16.929], [0.122, 15.373, 17.064], [-0.817, 19.296, 16.874], [-1.81, 23.38, 17.022], [1.995, 20.151, 16.83], [1.132, 24.232, 17.011], [4.811, 20.94, 16.98], [-2.233, 18.932, 19.0], [4.335, 16.494, 19.0], [1.52, 15.682, 19.0], [0.582, 19.744, 19.0], [-0.357, 23.807, 19.0], [3.396, 20.557, 19.0], [-5.048, 18.119, 19.0], [-1.295, 14.869, 19.0], [-3.172, 16.494, 19.0], [-4.11, 20.557, 19.0], [0.582, 13.244, 19.0], [-0.357, 17.307, 19.0], [-1.295, 21.37, 19.0], [2.458, 18.119, 19.0], [1.52, 22.182, 19.0], [5.273, 18.932, 19.0], [-1.764, 16.9, 21.055], [-2.702, 20.963, 21.055], [-5.517, 20.151, 21.055], [1.051, 17.713, 21.055], [0.112, 21.776, 21.055], [3.866, 18.526, 21.055], [2.927, 22.588, 21.055], [6.68, 19.338, 21.055], [-3.641, 18.526, 21.055], [2.927, 16.088, 21.055], [0.112, 15.275, 21.055], [-0.826, 19.338, 21.055], [-1.764, 23.401, 21.055], [1.989, 20.151, 21.055], [1.051, 24.214, 21.055], [4.804, 20.963, 21.055]]}, "run_times": ["search of a film's placings with PET-MAD (136 atoms): 154 s on 16 vCPUs (AMD EPYC).", "r²SCAN+rVV10 relaxation of a slab, 5 runs (64 to 136 atoms): 48 to 636 s each on 16 vCPUs (AMD EPYC, Intel Xeon)."]}